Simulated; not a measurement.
{"material": "amorphous Si₇₀Ge₂₀Sr₁₀ oxide", "family": "silicate glasses and oxynitrides", "design": {"base": "Si", "second": "Sr", "second_percent": 10, "third": "Ge", "third_percent": 20, "fourth": null, "fourth_percent": 0, "nitrogen": 0}, "nominal_atomic_percent": {"Ge": 6.9, "O": 65.52, "Si": 24.14, "Sr": 3.45}, "method": "The learned potential PET-MAD-S 1.6 cooled 6 melts of about 100 atoms (starting temperature 4000 to 4400 K) at 88 to 98 K/ps, with its pressure corrected to DFT's, to 45% of their starting temperature, and then to 300 K in a few ps. r²SCAN+rVV10 then relaxed each glass's atoms and volume at 0 K. Springs kept the hot anions from pairing. So fast a quench leaves more disorder than a real glass has, and the composition may really crystallise or unmix. VASP then calculated the cells in r²SCAN+rVV10 at one k-point, without spin. A learned potential proposes how the ions follow a strain or a field, and directions in which it slides are pinned. That can leave one cell's modulus a fifth too high. The moduli are Voigt's averages, an upper bound. Neighbours are counted within 1.32 times the cation's usual distance to its three nearest anions, and their means are over the cations. The mean bond length averages each kind of bond's median. The formation energy is from the elements' crystals and molecules, with no correction. The electrons' responses are plain r²SCAN's. The spectrum is of independent electrons on a finer mesh, with the empty bands raised by HSE06's shift. Tauc's line is fitted where α is 30,000 to 200,000 per cm, and no gap is given where it ends well below the cells' lowest transitions. The index is at 633 nm, from ε∞ in a finite field, with that spectrum's dispersion.", "check_against_measurements": {"summary": "Against measurements on dense films and bulk glasses of oxides and oxynitrides, this method's mean error, and its root-mean-square error in a change, were: density 1% low and 5% (45 cases); Young's modulus 18% low and 21% (29 cases); index 1% high and 3% (34 cases); dielectric constant κ 3% low and 37% (76 cases); Tauc gap 13% low and 23% (31 cases, and 1 with no value). Over amorphous materials of all sorts, they were 1% high and 2% for 50 bond lengths, and 1% high and 13% for 53 coordination numbers. No formation energy or thermal conductivity was compared.", "properties": {"density": {"bar": "met", "least_change_taken_as_resolved": "12%"}, "Young's modulus": {"bar": "missed, with an error in a change of 21% (23% among films), against a bar of 11% and 64% for predicting no change", "least_change_taken_as_resolved": "26%"}, "refractive index": {"bar": "missed, with an error in a change of 4.1% among films, against a bar of 3.5% and 19% for predicting no change", "least_change_taken_as_resolved": "7%"}, "dielectric constant κ": {"bar": "missed, with an error in a change of 37% (45% among films), against a bar of 15% and 90% for predicting no change", "least_change_taken_as_resolved": "57%"}, "Tauc gap": {"bar": "missed, with an error in a change of 23%, against a bar of 9% and 39% for predicting no change", "least_change_taken_as_resolved": "26%"}, "mean bond length": {"bar": "missed, with an error in a change of 2.7% among films, against a bar of 2% and 22% for predicting no change", "least_change_taken_as_resolved": "4%"}, "mean coordination number": {"bar": "missed, with an error in a change of 13% (15% among films), against a bar of 10% and 69% for predicting no change", "least_change_taken_as_resolved": "17%"}}}, "density_g_per_cm3": {"mean": 2.862, "standard_error": 0.052, "cells": 6}, "youngs_modulus_gpa": {"mean": 65.379, "standard_error": 3.302, "cells": 6}, "refractive_index": {"mean": 1.547, "standard_error": 0.01, "cells": 4}, "static_dielectric_constant": {"mean": 5.47, "standard_error": 0.221, "cells": 4}, "tauc_gap_ev": {"mean": 5.683, "standard_error": 0.059, "cells": 4}, "mean_coordination": {"mean": 4.341, "standard_error": 0.036, "cells": 6}, "mean_bond_length_angstrom": {"mean": 1.813, "standard_error": 0.014, "cells": 6}, "formation_energy_ev_per_atom": {"mean": -2.748, "standard_error": 0.008, "cells": 6}, "neighbours": {"Ge": {"O": {"number": 4.214, "median_distance_angstrom": 1.762}}, "O": {"Ge": {"number": 0.448, "median_distance_angstrom": 1.762}, "Si": {"number": 1.481, "median_distance_angstrom": 1.624}, "Sr": {"number": 0.357, "median_distance_angstrom": 2.659}}, "Si": {"O": {"number": 4.034, "median_distance_angstrom": 1.624}}, "Sr": {"O": {"number": 6.714, "median_distance_angstrom": 2.659}}}, "spectrum": {"note": "Near and below the gap it includes the defect states that so fast a quench leaves.", "photon_energy_ev": [4.7, 5.2, 5.7, 6.2, 6.7, 7.2, 7.7, 8.2, 8.7], "epsilon_2": [0.006, 0.011, 0.021, 0.046, 0.136, 0.303, 0.479, 0.686, 0.759]}, "notes_on_the_results": {"remarks": ["HSE06's highest filled and lowest empty levels at Γ, which may be a defect's, lie 4.59, 4.73, 4.71, 4.77 eV apart in the cells. It puts the six levels on each side of the gap 1.25 eV further apart, on average, than r²SCAN does.", "Tauc's line is fitted to the cells' mean r²SCAN spectrum of independent electrons, raised by that much, where α is 30,000 to 200,000 cm⁻¹. α first reaches 10,000 cm⁻¹ at 6.30 eV and 100,000 cm⁻¹ at 7.65 eV.", "The cells' own indices are 1.543, 1.535, 1.535, 1.576, and those cells' mean density is 2.884 g/cm³."]}, "run_times": ["melt and quench on the learned potential PET-MAD-S 1.6, 6 runs (99 to 102 atoms): 6,241 to 8,383 s each on 4 vCPUs (AMD EPYC).", "r²SCAN+rVV10 relaxation in VASP, 6 runs (99 to 102 atoms): 537 to 3,781 s each on 16 vCPUs (AMD EPYC, Intel Xeon).", "r²SCAN response to a field in VASP, 4 runs (99 to 101 atoms): 1,097 to 1,694 s each on 16 vCPUs (AMD EPYC, Intel Xeon).", "r²SCAN+rVV10 force constants in VASP, 4 runs (99 to 101 atoms): 885 to 1,336 s each on 16 vCPUs (AMD EPYC).", "r²SCAN+rVV10 elastic constants in VASP, 6 runs (99 to 102 atoms): 1,447 to 4,036 s each on 16 vCPUs (AMD EPYC, Intel Xeon).", "HSE06 levels in VASP, 4 runs (99 to 101 atoms): 164 to 196 s each on 16 vCPUs (AMD EPYC, Intel Xeon).", "r²SCAN optical spectrum in VASP, 4 runs (99 to 101 atoms): 455 to 1,317 s each on 16 vCPUs (AMD EPYC, Intel Xeon).", "r²SCAN response to a field in VASP (again, by damped steps, as the Born charges had missed their sum rule) (101 atoms): 2,378 s on 16 vCPUs (Intel Xeon)."]}